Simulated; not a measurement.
{"formula": "RbBC4N4", "space_group": "I4_1/a", "property": "effective masses", "method": {"name": "r²SCAN without spin–orbit coupling or phonons, as the bare bands' conductivity masses, averaged over each edge's carriers at 300 K", "program": "The DFT code and BoltzTraP2 26.3.1"}, "notes": ["A carrier's mass is the harmonic mean over directions.", "The distance to the next band is the least at one k-point, among the states within 0.1 eV of the edge.", "Values are capped at 50 mₑ. A heavier mass is only rough, and the interpolation's noise can make it far too light.", "Coordinates of k are in the reciprocal axes of the conventional cell.", "The remaining notes are on the crystal's structure and ground state.", "The gap in r²SCAN is typically 20 to 30% too narrow, by our tests."], "caution": "Some of these results are doubtful; see the notes after them.", "structure": {"origin_choice": 2, "cell": {"a": 7.118, "c": 14.642}, "sites": [["Rb", "4a", 0, 0.25, 0.125], ["B", "4b", 0, 0.25, 0.625], ["C", "16f", 0.109, 0.1023, 0.6863], ["N", "16f", 0.1902, 0.493, 0.2709]], "relaxed_in": "r²SCAN", "starting_structure": "a measured one from the Crystallography Open Database"}, "values": {"electron_mass_mₑ": 17, "electron_masses_by_direction_mₑ": {"in the ab plane": 12, "along c": "over 50"}, "electron_density_of_states_mass_mₑ": 18, "effective_density_of_conduction_states_at_300_K_per_cm3": 1.9e+21, "conduction_bottom_at": "near k = (0.03, 0.5, 0)", "distance_to_the_next_conduction_band_eV": 0.0, "hole_mass_mₑ": 13, "hole_masses_by_direction_mₑ": {"in the ab plane": 11, "along c": 24}, "hole_density_of_states_mass_mₑ": 16, "effective_density_of_valence_states_at_300_K_per_cm3": 1.6e+21, "valence_top_at": "zone-boundary point k = (0, 0, 1)", "distance_to_the_next_valence_band_eV": 0.0}, "ground_state": {"method": "r²SCAN", "program": "dft", "energy_above_hull_meV_per_atom": 393, "magnetic_order": "none"}, "notes_on_the_results": {"notes": ["Electrons, whose edge lies at a point near k = (0.03, 0.5, 0): 11.9 mₑ in the ab plane and 120 along c, with a harmonic mean of 17.1. Their density-of-states mass, with all bands and valleys, is 18.0 mₑ. At the edge's own wavevector, the next band lies 0.11 eV higher. Among the states within 0.1 eV of the edge, that vertical distance falls to zero.", "Two bands meet at the valence top, to within 5 meV."], "on_the_method": {"known_error": "We have no test on bands as narrow as its electrons' and holes', whose masses depend strongly on the functional, and whose real carriers often hop as small polarons."}}, "run_times": {"this_property": ["r²SCAN single point with band energies, 5 runs (20 atoms, 32 k-points): from 5 s (bands at 24 k-points) to 22 s (bands at 320 k-points) on 16 vCPUs (AMD EPYC), summing to 67 s.", "r²SCAN single point with band energies (20 atoms, 32 k-points, bands at 1 k-point): 7 s on 4 vCPUs (AMD EPYC).", "BoltzTraP2, band interpolation and Boltzmann transport (20 atoms, 15 bands, 223 irreducible k-points): 8 s on 4 vCPUs (AMD EPYC).", "Together these used 19 vCPU-minutes."]}}